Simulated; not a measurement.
{"formula": "Na3PaS4", "space_group": "P2/c", "property": "relaxed structure and formation energy", "method": {"name": "r²SCAN", "program": "dft", "known_error": "On compounds of Pa to Cm in our tests, with or without rVV10, it missed over 50 measured formation enthalpies by 0.07 to 0.08 eV per atom and 147 volumes by 2.2% on average. Its competing phases and elements may have used any of our builds. Put on one zero, their energies agreed within 0.13 meV per atom in nine of ten, but about one magnetic run in fifty ended in another state."}, "notes": ["A learned potential took the relaxation's first steps, and DFT finished it. No distortion of lower symmetry was looked for, except any that an order of spins or orbitals brings, so the crystal may be unstable against one.", "The values with spin–orbit coupling rest on a further run, with no atom moved. All the others leave it out. With Pa to Cm we haven't tested the coupling's effect on the formation energy against measurement, and it can differ much between functionals and between programs.", "The hull is built from a list of measured and predicted phases of these elements, in the same method. Most of those were relaxed by a learned potential and then loosely by DFT, which in a few left the potential's cell as it was.", "In our tests the cohesive energies of Th to Cm missed by up to 1 eV per atom.", "A label such as Na1 counts that element's sites, in the structure's order.", "The formation energy is relative to bcc Na, tetragonal Pa and orthorhombic S₈.", "Few compounds of Pa have been made, so a missing competing phase is likelier than usual.", "Protactinium has no stable isotope, so this crystal is radioactive.", "The gap in r²SCAN is typically 20 to 30% too narrow, by our tests.", "With spin–orbit coupling a gap in r²SCAN is usually too narrow, so it needn't be nearer the real one than the gap without."], "caution": "Some of these results are doubtful; see the notes after them.", "values": {"formation_energy_eV_per_atom": -1.7, "energy_above_hull_meV_per_atom": 0, "cohesive_energy_eV_per_atom": 4.38, "band_gap_eV": 2.12, "gap_is_direct": false, "least_direct_gap_eV": 2.2, "density_g_per_cm3": 3.85, "volume_Å3_per_atom": 23.09, "magnetic_order": "none", "formation_energy_with_spin_orbit_eV_per_atom": -1.708, "band_gap_with_spin_orbit_eV": 1.96, "least_direct_gap_with_spin_orbit_eV": 1.98, "dimensions_of_bonding": 3, "is_polar": false, "nearest_neighbours_Å": {"Pa–S": 2.57, "Na–S": 2.8}, "neighbours": {"Na1": "6 S (2 at 2.80, 2 at 2.95 and 2 at 3.14 Å) [NaS₆ octahedron, uneven bonds, angles 80 to 95°]", "Na2": "6 S (2 at 2.80, 2 at 2.86 and 2 at 3.05 Å) [NaS₆ octahedron, angles 82 to 99°]", "Na3": "6 S (2 at 2.84, 2 at 2.91 and 2 at 2.94 Å) [NaS₆ octahedron, angles 81 to 99°]", "Pa": "6 S (2 at 2.57, 2 at 2.69 and 2 at 2.74 Å) [PaS₆ octahedron, angles 81 to 94°]", "S1": "1 Pa at 2.57 Å and 5 Na at 2.80 to 2.95 Å", "S2": "2 Pa at 2.69 and 2.74 Å and 4 Na at 2.86 to 3.14 Å"}, "shortest_distances_of_other_pairs_Å": {"Na–Na": 3.86, "Na–Pa": 3.9}, "lowest_mixture_of_other_formulas": [{"formula": "Na5PaS5", "space_group": "C2/m", "share_of_atoms": 0.688, "formation_energy_eV_per_atom": -1.572, "structure_is_from": "OQMD"}, {"formula": "NaPaS3", "space_group": "R-3", "share_of_atoms": 0.312, "formation_energy_eV_per_atom": -1.741, "structure_is_by_analogy": true}], "energy_above_that_mixture_meV_per_atom": -75}, "structure": {"cell": {"a": 6.994, "b": 8.091, "c": 6.949, "beta": 110.04}, "sites": [["Na", "2e", 0, 0.1084, 0.25], ["Na", "2e", 0, 0.6317, 0.25], ["Na", "2f", 0.5, 0.8798, 0.25], ["Pa", "2f", 0.5, 0.3617, 0.25], ["S", "4g", 0.2604, 0.1441, 0.0227], ["S", "4g", 0.2803, 0.3938, 0.4983]], "relaxed_in": "r²SCAN", "before_relaxation": {"source": "a guess, made by putting other elements into another crystal's structure, and relaxing or resizing it with learned potentials", "space_group": "P2/c", "cell": {"a": 6.984, "b": 8.08, "c": 6.915, "beta": 110.04}, "sites": [["Na", "2e", 0, 0.1053, 0.25], ["Na", "2e", 0, 0.6326, 0.25], ["Na", "2f", 0.5, 0.8801, 0.25], ["Pa", "2f", 0.5, 0.3614, 0.25], ["S", "4g", 0.2603, 0.1436, 0.0222], ["S", "4g", 0.2797, 0.3934, 0.4989]]}}, "notes_on_the_results": {"notes": ["Through its 6 S, Na1 shares edges with 10 Na and 2 Pa, and corners with 2 Na (Na–S–Na 169°) and 4 Pa. Through its 6 S, Na2 shares edges with 8 Na and 4 Pa, and corners with 4 Na (Na–S–Na 170 to 171°) and 2 Pa. Through its 6 S, Na3 shares edges with 8 Na and 4 Pa, and corners with 6 Na (Na–S–Na 169 to 171°). Through its 6 S, Pa shares edges with 10 Na and 2 Pa, and corners with 6 Na.", "Learned potentials relaxed some other structures of this formula and put them higher, and DFT didn't calculate them, so one may still be lower. The nearest is in space group Cmmm, and is estimated to lie about 30 meV per atom higher.", "The relaxed crystal is itself among the listed phases, one built by analogy with a form of Li₃PaS₄.", "No moments survive from a start with parallel spins.", "The band gap is indirect, from a point near k = (0.46, 0, −0.4) to the zone-boundary point k = (0.5, 0.5, 0). The least direct gap lies at a point near k = (0.3, 0.04, −0.25). Here k is in the reciprocal axes of the conventional cell."]}, "run_times": {"relaxation_and_ground_state": ["The learned potential PET-MAD, first guess at the structure, which DFT may not use (16 atoms): 14 s on 4 vCPUs (Intel Xeon).", "r²SCAN single point, 2 runs (16 atoms): 11 s (16 k-points) and 35 s (36 k-points, spin-polarised) on 4 vCPUs (Intel Xeon).", "r²SCAN single point (16 atoms, 120 k-points): 11 s on 16 vCPUs (Intel Xeon).", "r²SCAN relaxation (16 atoms, 36 k-points, 7 steps): 10 s on 16 vCPUs (Intel Xeon).", "r²SCAN single point with band energies, 3 runs (16 atoms, 36 k-points): from 9 s (bands at 29 k-points) to 15 s (bands at 46 k-points) on 16 vCPUs (Intel Xeon), summing to 39 s.", "r²SCAN+SOC single point with band energies, 2 runs (16 atoms, 16 k-points): 16 s (with a search for the band edges over many further k-points) and 29 s (bands at 16 k-points) on 16 vCPUs (Intel Xeon).", "Together these used 32 vCPU-minutes."]}}